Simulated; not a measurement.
{"formula": "KPrPdO3", "space_group": "C2/m", "property": "phonon spectrum", "method": {"name": "harmonic phonons by finite displacements in r²SCAN", "program": "Our DFT code for the forces and phonopy 4.13 for the interpolation, with our own scripts for the force constants and sums", "known_error": "In our tests of r²SCAN on insulators without moments, the highest optical frequency at Γ, without any longitudinal shift, was typically 1.3% from the measured one (91 crystals) and the entropy at 298 K 1.2% (62), with nine in ten within about 6 and 4%, but one soft polar mode was 30% too low."}, "notes": ["The force constants are from frozen waves at 6 distinct wavevectors, on a superlattice that is at least 7 Å across.", "The LO–TO splitting is from Born charges and ε∞ found by perturbation theory in our DFT code with r²SCAN.", "The optical frequencies at Γ are without the shift of the longitudinal modes.", "On a superlattice under 10 Å across the displacements may be off by 5% or more, since it has few of the long waves on which they rest.", "The sums over the modes are given whether or not the crystal survives to each temperature, and leave out anharmonicity and thermal expansion.", "The sums also lack the part of the 4f electrons that are held in the core.", "An instability between the calculated wavevectors could be missed, as could a weak one to a uniform strain.", "The Debye temperature is that of a Debye spectrum with the same mean frequency, and can lie far from the usual one, which rests on the sound waves.", "The dispersion's lines are in the reciprocal axes of the conventional cell, and run from Γ up to the wave that doubles the primitive cell. A point with * is interpolated, which is least sure for the lowest branches, and can make a real mode imaginary. At ζ = 0 the longitudinal modes have their shift for that direction. On a superlattice under 10 Å across, a low mode with * can be off by half or more, as one was in our test of HfVGe.", "Wavevectors q are in the reciprocal axes of the conventional cell.", "Our tests of these vibrations against measurement had no crystal with a partly filled 4f shell in the core.", "The remaining notes are on the crystal's structure and ground state.", "Pr is calculated as trivalent, with its 4f electrons held in the core, so their moment and levels are left out. Its PAW file is pslibrary's, regenerated with an added f projector that was set by agreement with VASP.", "Pr's filled 4f level can really lie above the anions' bands, and narrow the gap greatly."], "caution": "The crystal's structure or ground state is in some doubt; see the notes after the results.", "structure": {"cell": {"a": 13.348, "b": 3.966, "c": 7.435, "beta": 105.3}, "sites": [["K", "4i", 0.1425, 0, 0.0652], ["Pr", "4i", 0.1495, 0, 0.5806], ["Pd", "4i", 0.4939, 0, 0.7279], ["O", "4i", 0.0064, 0, 0.3028], ["O", "4i", 0.3332, 0, 0.6359], ["O", "4i", 0.3484, 0, 0.2157]], "relaxed_in": "r²SCAN", "starting_structure": "a measured one from the Crystallography Open Database"}, "values": {"has_imaginary_modes": false, "highest_frequency_cm-1": 711, "optical_frequencies_at_gamma_cm-1": [88, 96, 97, 102, 105, 116, 127, 130, 131, 136, 148, 173, 175, 181, 192, 222, 260, 266, 293, 294, 308, 323, 331, 348, 362, 363, 374, 464, 487, 533, 546, 624, 631], "highest_longitudinal_frequency_at_gamma_cm-1": 711, "frequencies_at_zone_boundary_cm-1": {"q = (0, 0, 1/2)": [35, 39, 62, 74, 85, 101, 103, 111, 118, 122, 127, 140, 143, 148, 173, 181, 187, 191, 241, 266, 280, 293, 297, 298, 332, 334, 344, 361, 377, 391, 480, 486, 535, 545, 624, 631], "q = (1/2, 1/2, 0)": [48, 90, 100, 110, 119, 123, 127, 129, 141, 142, 149, 152, 154, 174, 186, 197, 202, 212, 228, 237, 262, 275, 281, 288, 315, 320, 333, 353, 416, 422, 481, 495, 533, 534, 696, 706], "q = (1, 0, 0)": [55, 63, 71, 78, 94, 97, 105, 109, 123, 126, 134, 137, 142, 147, 161, 161, 175, 182, 216, 248, 262, 297, 305, 309, 333, 341, 344, 361, 362, 376, 494, 519, 565, 591, 624, 631], "q = (1/2, 1/2, 1/2)": [61, 99, 99, 113, 120, 122, 129, 131, 137, 144, 146, 147, 152, 172, 186, 195, 202, 213, 235, 237, 260, 266, 292, 296, 309, 320, 335, 357, 412, 416, 486, 492, 533, 533, 698, 703], "q = (1, 0, 1/2)": [67, 71, 73, 79, 90, 94, 111, 118, 122, 128, 134, 140, 143, 147, 156, 164, 170, 181, 250, 252, 275, 292, 300, 304, 332, 342, 350, 361, 362, 364, 512, 516, 555, 568, 624, 631]}, "dispersion_cm-1": {"(ζ, 0, 0)": {"ζ = 0": [0, 0, 0, 88, 96, 97, 102, 105, 116, 127, 130, 131, 137, 148, 175, 177, 193, 195, 222, 261, 266, 293, 294, 318, 330, 331, 348, 363, 373, 374, 487, 521, 546, 614, 624, 631], "ζ = 1/2*": [30, 41, 77, 85, 88, 97, 100, 110, 112, 120, 131, 132, 139, 150, 171, 173, 183, 193, 217, 256, 261, 295, 300, 316, 331, 332, 350, 362, 363, 382, 487, 522, 553, 605, 624, 631], "ζ = 1": [55, 63, 71, 78, 94, 97, 105, 109, 123, 126, 134, 137, 142, 147, 161, 161, 175, 182, 216, 248, 262, 297, 305, 309, 333, 341, 344, 361, 362, 376, 494, 519, 565, 591, 624, 631]}, "(0, ζ, 0)": {"ζ = 0": [0, 0, 0, 88, 96, 97, 102, 105, 116, 127, 131, 136, 148, 168, 173, 175, 181, 193, 222, 260, 266, 294, 302, 308, 323, 348, 359, 362, 363, 374, 464, 487, 533, 546, 624, 711], "ζ = 1/2*": [49, 89, 99, 108, 122, 125, 129, 132, 137, 141, 145, 153, 154, 173, 188, 190, 202, 215, 236, 238, 258, 265, 287, 291, 313, 322, 333, 353, 417, 422, 481, 494, 533, 535, 696, 706], "ζ = 1": [55, 63, 71, 78, 94, 97, 105, 109, 123, 126, 134, 137, 142, 147, 161, 161, 175, 182, 216, 248, 262, 297, 305, 309, 333, 341, 344, 361, 362, 376, 494, 519, 565, 591, 624, 631]}, "(0, 0, ζ)": {"ζ = 0": [0, 0, 0, 88, 96, 97, 102, 105, 116, 127, 130, 131, 148, 151, 175, 179, 191, 193, 222, 266, 274, 293, 294, 308, 331, 339, 348, 363, 374, 391, 480, 487, 533, 546, 624, 631], "ζ = 1/4*": [23, 26, 41, 81, 93, 99, 104, 105, 119, 122, 129, 137, 147, 149, 173, 179, 188, 195, 230, 266, 277, 293, 294, 305, 332, 336, 346, 362, 376, 391, 480, 487, 534, 546, 624, 631], "ζ = 1/2": [35, 39, 62, 74, 85, 101, 103, 111, 118, 122, 127, 140, 143, 148, 173, 181, 187, 191, 241, 266, 280, 293, 297, 298, 332, 334, 344, 361, 377, 391, 480, 486, 535, 545, 624, 631]}}, "density_of_states": {"bin_width_cm-1": 40, "percent_of_modes": [0, 4, 14, 18, 10, 7, 6, 7, 10, 4, 2, 1, 5, 5, 0, 1, 2, 3]}, "mean_frequency_cm-1": 266, "mean_frequency_by_element_cm-1": {"K": 136, "Pr": 138, "Pd": 192, "O": 376}, "debye_temperature_of_the_mean_frequency_K": 510, "widest_gap_cm-1": 41, "branch_groups": [{"branches": 30, "range_cm-1": [0, 423], "kinetic_energy_percent": {"O": 41, "K": 20, "Pr": 20, "Pd": 19}}, {"branches": 4, "range_cm-1": [464, 613], "kinetic_energy_percent": {"O": 93}}, {"branches": 2, "range_cm-1": [624, 711], "kinetic_energy_percent": {"O": 93}}], "zero_point_energy_meV_per_atom": 49.4, "vibrational_free_energy_meV_per_atom": {"50 K": 49, "100 K": 47, "200 K": 33, "298 K": 11, "600 K": -97, "1000 K": -297}, "vibrational_entropy_J_per_K_mol_atoms": {"50 K": 2.1, "100 K": 7.5, "200 K": 17.8, "298 K": 25.8, "600 K": 41.7, "1000 K": 54.1}, "isochoric_heat_capacity_J_per_K_mol_atoms": {"50 K": 4.7, "100 K": 11.3, "200 K": 18.3, "298 K": 21.2, "600 K": 23.8, "1000 K": 24.5}, "isochoric_specific_heat_at_298_K_J_per_g_K": 0.381, "mean_on_site_force_constant_N_per_m": {"K": 45, "Pr": 200, "Pd": 322, "O": 155}, "rms_displacement_along_one_axis_at_298_K_Å": {"K": 0.112, "Pr": 0.076, "Pd": 0.068, "O": 0.092}, "rms_displacement_along_one_axis_at_0_K_Å": {"K": 0.058, "Pr": 0.033, "Pd": 0.033, "O": 0.059}, "rms_displacement_by_axis_at_298_K_Å": {"K": {"a": 0.104, "b": 0.126, "c": 0.106}, "Pr": {"a": 0.063, "b": 0.07, "c": 0.091}, "Pd": {"a": 0.063, "b": 0.056, "c": 0.084}, "O": {"a": 0.084, "b": 0.08, "c": 0.109}}}, "ground_state": {"method": "r²SCAN", "program": "our DFT code", "energy_above_hull_meV_per_atom": 0, "magnetic_order_without_4f_moments": "none"}, "notes_on_the_results": {"notes": ["The zone's boundary is listed only where a wave doubles the cell. The softest mode there has 54% of its kinetic energy on Pr, 31% on Pd and 14% on O, and moves the atoms mostly along b. Pr moves furthest.", "The remaining notes are on the crystal's structure and ground state.", "In our tests on compounds of Rh, Ir, Pd, Pt or Au with oxygen or a halogen, so narrow a gap in r²SCAN was typically 45 to 65% narrower than HSE06's, which may itself be too wide."]}, "run_times": {"this_property": ["Our DFT code, r²SCAN single point, 97 runs: from 12 s (12 atoms, 288 k-points) to 51 s (24 atoms, 144 k-points) on 16 vCPUs (AMD EPYC), summing to 55 min.", "Our DFT code, r²SCAN DFPT permittivity and Born charges with their ground state (12 atoms, 128 k-points, 400-point k-mesh for the field's response in a reduced basis, 720-point k-mesh for the sum of the electric susceptibility): 5.0 min on 16 vCPUs (AMD EPYC).", "phonopy, phonon spectrum and thermal properties from given force constants (12 atoms): 5 s on 4 vCPUs (AMD EPYC).", "phonopy, phonon density of states from given force constants (12 atoms): 3 s on 4 vCPUs (AMD EPYC).", "phonopy, phonon dispersion from given force constants (12 atoms): 2 s on 4 vCPUs (AMD EPYC).", "Together these used 16 vCPU-hours."]}}